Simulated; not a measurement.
{"formula": "K4Ce3InS8", "space_group": "R-3m", "property": "band gap", "method": {"name": "HSE06, without phonons or spin–orbit coupling", "program": "dft", "known_error": "We have no test on such magnets, and in our tests on 44 magnetic insulators of 3d metals HSE06 missed the measured gap by 0.7 eV on average."}, "notes": ["Whether the gap is direct is left open, since the calculated cell is nearly 4 copies of a smaller one, whose bands it folds together.", "HSE06 with spin–orbit coupling isn't set up here for magnets.", "Spin–orbit coupling, which is left out, splits a partly filled f shell, and may change this gap markedly.", "The remaining notes are on the crystal's structure and ground state.", "r²SCAN leaves the 4f electron of trivalent Ce at the Fermi level, which can make an insulator a metal. A partly filled 4f shell has several states in r²SCAN, and a calculation can end in one that is up to 0.1 eV per atom above the lowest.", "r²SCAN+rVV10 can give a metal moments that are too large, or that the real one lacks, and can choose the wrong order."], "caution": "The crystal's structure or ground state is in some doubt; see the notes after the results.", "values": {"band_gap_eV": 1.62, "gap_type": null, "least_direct_gap_eV": null, "band_gap_with_spin_orbit_eV": null}, "structure": {"cell": {"a": 8.269, "c": 21.849}, "sites": [["K", "3a", 0, 0, 0], ["K", "9e", 0.5, 0, 0], ["Ce", "9d", 0.5, 0, 0.5], ["In", "3b", 0, 0, 0.5], ["S", "6c", 0, 0, 0.2373], ["S", "18h", 0.1732, 0.8268, 0.0979]], "relaxed_in": "r²SCAN+rVV10", "starting_structure": "a calculated one from the Alexandria database"}, "ground_state": {"method": "r²SCAN+rVV10", "program": "dft", "energy_above_hull_meV_per_atom": 39, "band_gap_eV": 0.0, "magnetic_order": "ferromagnetic", "kind_of_order_is_decided_in_this_method": false}, "notes_on_the_results": {"notes": ["The structure was relaxed as a metal's, since r²SCAN+rVV10 leaves it no gap.", "The remaining notes are on the crystal's structure and ground state.", "The magnetic order is undecided, since the lowest states are too close to rank with confidence."]}, "run_times": {"this_property": ["HSE06 single point with band energies (16 atoms, 50 k-points, bands at 4 k-points, spin-polarised): 10 min on 16 vCPUs (Intel Xeon)."]}}